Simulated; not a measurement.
{"formula": "BaV2O5(SeO3)", "space_group": "Pnma", "property": "effective masses", "method": {"name": "r²SCAN without spin–orbit coupling or phonons, as the bare bands' conductivity masses, averaged over each edge's carriers at 300 K", "program": "The DFT code and BoltzTraP2 26.3.1", "known_error": "We have no test on bands as narrow as its holes', whose masses depend strongly on the functional, and whose real carriers often hop as small polarons, while in our tests the electrons' masses of 12 semiconductors were 8% off HSE06's."}, "notes": ["A carrier's mass is the harmonic mean over directions.", "The distance to the next band is the least at one k-point, among the states within 0.1 eV of the edge.", "Coordinates of k are in the reciprocal axes of the conventional cell.", "The remaining notes are on the crystal's structure and ground state.", "In our tests on thirteen oxides of pentavalent V, the gap in r²SCAN was from 13% narrower than the measured one to 30% wider, and more often wider."], "values": {"electron_mass_mₑ": 2.6, "electron_masses_by_direction_mₑ": {"along b": 0.95, "along a": 15, "along c": 20}, "electron_density_of_states_mass_mₑ": 4.4, "effective_density_of_conduction_states_at_300_K_per_cm3": 2.3e+20, "conduction_bottom_at": "Γ", "distance_to_the_next_conduction_band_eV": 0.0, "hole_mass_mₑ": 10, "hole_masses_by_direction_mₑ": {"along a": 6.3, "along b": 9.3, "along c": 29}, "hole_density_of_states_mass_mₑ": 11, "effective_density_of_valence_states_at_300_K_per_cm3": 9.6e+20, "valence_top_at": "zone-boundary point k = (0, 0.5, 0.5)", "distance_to_the_next_valence_band_eV": 0.0}, "structure": {"cell": {"a": 14.051, "b": 5.366, "c": 9.02}, "sites": [["Ba", "4c", 0.0784, 0.25, 0.199], ["V", "4c", 0.2868, 0.25, 0.4404], ["V", "4c", 0.3391, 0.25, 0.0313], ["Se", "4c", 0.1021, 0.25, 0.7798], ["O", "4c", 0.2754, 0.25, 0.1878], ["O", "4c", 0.3043, 0.25, 0.614], ["O", "4c", 0.451, 0.25, 0.079], ["O", "4c", 0.4851, 0.25, 0.7373], ["O", "8d", 0.112, 0.0041, 0.9061], ["O", "8d", 0.1932, 0.0133, 0.4226]], "relaxed_in": "r²SCAN", "starting_structure": "a measured one from the Crystallography Open Database"}, "ground_state": {"method": "r²SCAN", "program": "dft", "energy_above_hull_meV_per_atom": 0, "magnetic_order": "none"}, "notes_on_the_results": {"notes": ["Two bands meet at the valence top."]}, "run_times": {"this_property": ["r²SCAN single point with band energies, 5 runs (48 atoms, 16 k-points): from 26 s (bands at 26 k-points) to 1.8 min (bands at 320 k-points) on 16 vCPUs (AMD EPYC), summing to 6.1 min.", "r²SCAN single point with band energies (48 atoms, 16 k-points, bands at 1 k-point): 27 s on 4 vCPUs (AMD EPYC).", "BoltzTraP2, band interpolation and Boltzmann transport (48 atoms, 18 bands, 216 irreducible k-points): 6 s on 4 vCPUs (Intel Xeon).", "Together these used 99 vCPU-minutes."]}}